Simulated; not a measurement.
{"formula": "Na2Ni3Cl8", "space_group": "R-3m", "property": "magnetic ordering temperature, exchange couplings and magnons", "method": {"name": "r²SCAN+U (U = 2.4 eV on Ni) fit to collinear orders' energies, with a classical Monte Carlo", "program": "The DFT code and UppASD 6.0.2", "known_error": "On oxides and fluorides with a U it was mostly too low, and came within a quarter of the measured ordering temperature for 7 of 9 in our first test but only 1 of 11 in a second, where it gave 0.1 to 2 times the measured one, and it was far too high for a ferromagnetic iodide."}, "notes": ["These values belong to the calculated collinear order, which may well not be the real one, and another order would have others.", "The couplings are from the energies of collinear orders, with the relaxed crystal held. 11 runs were made, in cells of up to 26 atoms. The k-meshes have 18 to 50 points.", "The Curie–Weiss temperature is much rougher than an ordering temperature, and can have the wrong sign where couplings compete.", "A coupling's neighbours are the number of such pairs that an atom of its first site has, on average.", "With the same couplings, quantum spins S would have mean-field and Curie–Weiss temperatures (S + 1)/S times as large as these classical ones.", "With a U the couplings and magnons may still be too strong. Classical spins order too low, which can hide that in the temperature.", "The remaining notes are on the crystal's structure and ground state.", "In our tests on five chlorides and bromides, the gap in r²SCAN with a U was up to 1.5 eV too narrow.", "r²SCAN+U can choose the wrong magnetic order, or give one to a crystal that really has none."], "caution": "Some of these results are doubtful; see the notes after them.", "values": {"neel_temperature_K": 12, "mean_field_temperature_K": 38, "curie_weiss_temperature_K": 36, "model_keeps_the_order": true, "magnon_bandwidth_meV": 19, "mean_spins_with_what_they_induce_μB": {"Ni": 2.0}, "chief_couplings": [{"pair": "Ni–Ni", "distance_Å": 3.56, "neighbours": 4, "spins": "parallel", "J_meV": 3.13}, {"pair": "Ni–Ni", "distance_Å": 6.16, "neighbours": 4, "spins": "parallel", "J_meV": 0.04}, {"pair": "Ni–Ni", "distance_Å": 6.77, "neighbours": 4, "spins": "opposed", "J_meV": -0.09}, {"pair": "Ni–Ni", "distance_Å": 7.12, "neighbours": 4, "spins": "parallel", "J_meV": -0.63}, {"pair": "Ni–Ni", "distance_Å": 7.12, "neighbours": 2, "spins": "parallel", "J_meV": -0.31}]}, "structure": {"cell": {"a": 7.116, "c": 19.34}, "sites": [["Na", "6c", 0, 0, 0.3402], ["Ni", "9d", 0.5, 0, 0.5], ["Cl", "6c", 0, 0, 0.0981], ["Cl", "18h", 0.1587, 0.8413, 0.2362]], "relaxed_in": "r²SCAN+U (U = 2.4 eV on Ni)", "starting_structure": "a calculated one, made by putting other elements into a structure from the Materials Project or the Crystallography Open Database and relaxing it with the learned potential PET-OMat"}, "ground_state": {"method": "r²SCAN+U", "program": "dft", "energy_above_hull_meV_per_atom": 20, "magnetic_order": "antiferromagnetic", "kind_of_order_is_decided_in_this_method": false}, "notes_on_the_results": {"notes": ["They are fitted to E = −Σ J e·e over pairs of unit vectors, so a positive J favours parallel spins. There are 5 couplings, out to 7.1 Å, which take in those of longer bonds. The fit misses the energies by 0.03 meV per spin, where those energies span 8.7 meV per spin.", "All of one atom's couplings add up to: Ni +9.90 meV. In such a sum each counts as positive where it favours this order. In the model, parallel spins lie 0.34 meV per spin above this order, with the structure held.", "In the model this order is stable against every small turn, so no spiral, canting or other order lies lower.", "The order's stiffness depends on distant couplings, which stand in for all longer ones, so the Monte Carlo's figure is rough.", "The magnons are from linear spin-wave theory without anisotropy, and long waves travel at 0.34 km/s in the fastest direction and 0.18 in the slowest. But the long waves depend too much on distant couplings for that to be given as a value.", "The remaining notes are on the crystal's structure and ground state.", "The magnetic order is undecided, since the lowest states are too close to rank with confidence.", "The gap depends on the order: in r²SCAN+U and on the same k-points, another state, with a net moment of 6.0 μB per formula unit, has a gap that is 0.08 eV narrower."]}, "run_times": {"this_property": ["r²SCAN+U single point, 4 runs (spin-polarised): from 16 s (13 atoms, 50 k-points) to 26 s (26 atoms, 25 k-points) on 4 vCPUs (Intel Xeon), summing to 90 s.", "r²SCAN+U single point, 7 runs (26 atoms, spin-polarised): from 12 s to 21 s (both of those: 18 k-points) on 16 vCPUs (Intel Xeon), summing to 1.8 min.", "UppASD, classical Heisenberg Monte Carlo temperature scan with the model's ground state and spin waves (6 spins and 54 couplings per cell, supercells of some thousands of spins): 22 s on 16 vCPUs (AMD EPYC).", "Together these used 41 vCPU-minutes."]}}